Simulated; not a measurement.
{"formula": "GdFeO3", "space_group": "Pnma", "property": "the electronic and static permittivities, Born charges and optical vibrations at Γ", "method": {"name": "the dielectric response, starting from the crystal as relaxed in r²SCAN+rVV10", "program": "our DFT code", "run_in": "r²SCAN+rVV10, with HSE06's ε∞", "as_run": ["Our DFT code calculated the vibrations at Γ and the Born charges in r²SCAN+rVV10, from the forces and the Berry phases with atoms moved, for the relaxed crystal, in its magnetic order and averaged over that order's domains. Perturbation theory here doesn't take that functional with spin, so the electronic permittivity is HSE06's, on the same structure. In our tests HSE06's electronic permittivity was 5% below the measured one in MnO, and 7 to 25% below PBEsol+U's in four oxides."], "by_quantity": ["birefringence: HSE06, on the structure from r²SCAN+rVV10, of the electrons alone, at long wavelengths; in size", "electronic permittivity: HSE06, on the structure from r²SCAN+rVV10", "refractive index: HSE06, on the structure from r²SCAN+rVV10, of the electrons alone, at long wavelengths"], "in_general": "Perturbation theory gives the electronic permittivity and, except in most magnets, the Born charges. Where it can't take the ground state's functional, another stands in. Harmonic vibrations give the ions' part. Against measurements, r²SCAN's electronic permittivity was typically 5% off (HSE06's 2%), at worst 31% high or 66% low, and the top frequency 3%. Across 120 crystals, r²SCAN's static permittivity was typically 4% off below 20, and 21% above. Our DFT code gives the electrons' response and force constants. A repeat uses VASP. Our own scripts take slopes where runs give only forces or Berry phases, impose symmetry and sum rules, find the modes, and apply Gonze and Lee's formulas."}, "notes": ["Our DFT code calculated the vibrations at Γ and the Born charges in r²SCAN+rVV10, from the forces and the Berry phases with atoms moved, for the relaxed crystal, in its magnetic order and averaged over that order's domains. Perturbation theory here doesn't take that functional with spin, so the electronic permittivity is HSE06's, on the same structure. In our tests HSE06's electronic permittivity was 5% below the measured one in MnO, and 7 to 25% below PBEsol+U's in four oxides."], "structure": {"cell": {"a": 5.602, "b": 7.632, "c": 5.316}, "sites": [["Gd", "4c", 0.0652, 0.25, 0.4831], ["Fe", "4a", 0, 0, 0], ["O", "4c", 0.4672, 0.25, 0.6022], ["O", "8d", 0.1984, 0.5529, 0.6962]], "relaxed_in": "r²SCAN+rVV10", "starting_structure": "a measured one from the Crystallography Open Database"}, "values": {"electronic_permittivity": "5.11 (in HSE06, on the structure from r²SCAN+rVV10)", "static_permittivity": 29.2, "refractive_index": "2.261 (in HSE06, on the structure from r²SCAN+rVV10)", "birefringence": "0.04 (in HSE06, on the structure from r²SCAN+rVV10)", "lowest_optical_vibration_at_Γ_in_cm⁻¹": "83 (in r²SCAN+rVV10)", "highest_vibration_at_Γ_without_the_longitudinal_shift_in_cm⁻¹": "634 (in r²SCAN+rVV10)", "highest_vibration_at_Γ_with_the_longitudinal_shift_in_cm⁻¹": 674}, "notes_on_the_results": {"notes": ["Electronic permittivity ε∞, with the ions held: 5.20 along a, 5.02 along b and 5.12 along c, with a mean of 5.11. Well below the gap and above the vibrations, the mean gives a refractive index of 2.261, and the birefringence is 0.040.", "Born charges in e, as means over directions: Gd +4.00, Fe +4.35, O1 −2.80 (principal values −3.46, −2.88 and −2.05), O2 −2.77 (principal values −3.57, −2.47 and −2.28).", "Static permittivity, with the ions free and the cell held: 28.6 along a, 28.5 along b and 30.5 along c, with a mean of 29.2. Of the 24.1 that the ions add to the mean, 4.47 comes from the vibration at 236 cm⁻¹ (kinetic energy 59% Fe and 39% O), 4.01 from that at 234 cm⁻¹ (59% O and 37% Fe) and 2.95 from that at 166 cm⁻¹ (51% O, 31% Fe and 17% Gd). The lowest vibration that adds 0.1 or more is at 107 cm⁻¹ (78% Gd and 19% Fe), and adds 0.12. The polar vibrations' mean frequency, weighted by what each adds and taken over inverse squares, is 230 cm⁻¹.", "Optical vibrations at Γ, without the longitudinal shift, run from 83 to 634 cm⁻¹, and number 57. The lowest one's kinetic energy is 84% Gd, and the highest one's 100% O. With the field that a long polar wave brings, the highest frequency in any direction is 674 cm⁻¹, and that vibration's kinetic energy is 80% O and 15% Fe.", "For comparison, the crystal was relaxed again and calculated wholly in PBEsol, with a U of 3.5 eV on Fe, without dispersion forces. Its volume there is 0.2% larger. That gives a mean electronic permittivity of 6.77 and a static one of 29.6, with the lowest vibration at 78 cm⁻¹."]}, "run_times": {"this_calculation": ["Our DFT code, r²SCAN+rVV10 finite-difference Γ-point phonons with their ground state (20 atoms, 72 k-points, spin-polarised): 37 min on 16 vCPUs (AMD EPYC).", "Our DFT code, r²SCAN+rVV10 single point with Berry-phase polarisation, 31 runs (20 atoms, 120 k-points, spin-polarised): 90 s to 5.4 min each on 16 vCPUs, summing to 92 min.", "Our DFT code, HSE06 single point (20 atoms, 24 k-points, spin-polarised): 2.7 min on 16 vCPUs (AMD EPYC).", "Our DFT code, HSE06 DFPT permittivity and Born charges with their ground state (20 atoms, 24 k-points, spin-polarised): 11 min on 32 vCPUs (AMD EPYC).", "Our DFT code, PBEsol+U single point (20 atoms, 36 k-points, spin-polarised): 25 s on 4 vCPUs (AMD EPYC).", "Our DFT code, PBEsol+U single point (20 atoms, 180 k-points, spin-polarised): 37 s on 16 vCPUs (AMD EPYC).", "Our DFT code, PBEsol+U relaxation (20 atoms, 36 k-points, spin-polarised, 7 steps): 2.0 min on 16 vCPUs (Intel Xeon).", "Our DFT code, PBEsol+U single point with band energies, 2 runs (20 atoms, 180 k-points, spin-polarised): 44 s (bands at 5 k-points) and 64 s (bands at 102 k-points) on 16 vCPUs (AMD EPYC).", "Our DFT code, PBEsol+U DFPT Γ-point phonons, permittivity and Born charges with their ground state (20 atoms, 72 k-points, 288-point k-mesh for the field's response in a reduced basis, spin-polarised): 30 min on 16 vCPUs (AMD EPYC).", "Together these used 50 vCPU-hours."]}}